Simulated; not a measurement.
{"formula": "BaZr4Te8", "space_group": "R-3m", "property": "relaxed structure and formation energy", "method": {"name": "r²SCAN+rVV10", "program": "dft"}, "notes": ["A learned potential took the relaxation's first steps, and DFT finished it. No distortion of lower symmetry was looked for, except any that an order of spins or orbitals brings, so the crystal may be unstable against one.", "The values with spin–orbit coupling rest on a further run, with no atom moved. All the others leave it out.", "The hull is built from a list of measured and predicted phases of these elements, in the same method. Most of those were relaxed by a learned potential and then loosely by DFT, which in a few left the potential's cell as it was.", "In our tests the cohesive energies of 22 transition metals missed by 0.4 eV per atom on average, and a compound carries its elements' errors in proportion.", "The states at the Fermi level are averaged over about 0.1 eV.", "A label such as Zr1 counts that element's sites, in the structure's order.", "The formation energy is relative to bcc Ba, ω-Zr (lower in r²SCAN+rVV10 than its usual form) and trigonal Te.", "Our list of phases has no other structure of this formula, so none was compared."], "values": {"formation_energy_eV_per_atom": -1.193, "energy_above_hull_meV_per_atom": 39, "cohesive_energy_eV_per_atom": 4.74, "band_gap_eV": 0.0, "states_at_fermi_level_per_eV_per_atom": 0.38, "unenhanced_sommerfeld_coefficient_mJ_per_K2_per_mol_of_atoms": 0.89, "density_g_per_cm3": 5.43, "volume_Å3_per_atom": 35.86, "magnetic_order": "none", "formation_energy_with_spin_orbit_eV_per_atom": -1.185, "band_gap_with_spin_orbit_eV": 0.0, "states_at_fermi_level_with_spin_orbit_per_eV_per_atom": 0.38, "dimensions_of_bonding": 3, "is_polar": false, "nearest_neighbours_Å": {"Zr–Te": 2.88, "Ba–Te": 3.37}, "neighbours": {"Ba": "6 Te at 3.37 Å [BaTe₆ octahedron, angles 75 to 105°]", "Zr1": "6 Te at 2.88 Å [ZrTe₆ octahedron, angles 86 to 94°]", "Zr2": "6 Te (2 at 2.92 and 4 at 2.94 Å) [ZrTe₆ octahedron, angles 87 to 93°]", "Te1": "3 Zr at 2.92 Å", "Te2": "3 Zr (1 at 2.88 and 2 at 2.94 Å) and 1 Ba at 3.37 Å"}, "lowest_mixture_of_other_formulas": [{"formula": "Zr5Te8", "space_group": "C2/m", "share_of_atoms": 0.5, "formation_energy_eV_per_atom": -1.08, "structure_is_by_analogy": true}, {"formula": "BaZrTe3", "space_group": "Pnma", "share_of_atoms": 0.385, "formation_energy_eV_per_atom": -1.481, "structure_is_from": "Alexandria"}, {"formula": "ZrTe2", "space_group": "P-3m1", "share_of_atoms": 0.115, "formation_energy_eV_per_atom": -1.057, "structure_is_from": "the Materials Project"}], "energy_above_that_mixture_meV_per_atom": 39}, "structure": {"cell": {"a": 8.047, "c": 24.939}, "sites": [["Ba", "3a", 0, 0, 0], ["Zr", "3b", 0, 0, 0.5], ["Zr", "9d", 0.5, 0, 0.5], ["Te", "6c", 0, 0, 0.2375], ["Te", "18h", 0.1631, 0.8369, 0.5708]], "relaxed_in": "r²SCAN+rVV10", "before_relaxation": {"source": "a calculated one from the Alexandria database", "space_group": "R-3m", "cell": {"a": 8.046, "c": 25.754}, "sites": [["Ba", "3a", 0, 0, 0], ["Zr", "3b", 0, 0, 0.5], ["Zr", "9d", 0.5, 0, 0.5], ["Te", "6c", 0, 0, 0.2358], ["Te", "18h", 0.1637, 0.8363, 0.5696]]}}, "notes_on_the_results": {"notes": ["Through its 6 Te, Ba shares edges with 6 Zr, and corners with 6 Zr. Through its 6 Te, Zr1 shares edges with 6 Zr, and corners with 6 Ba. Through its 6 Te, Zr2 shares edges with 2 Ba and 6 Zr.", "The relaxed crystal is itself among the listed phases, one from Alexandria.", "No lower state came from starting with parallel or opposed spins. The first, coarse run had moments, which died in the relaxation."], "on_the_method": {"known_error": "On compounds with a large volume per atom in our tests, it missed measured formation enthalpies by 0.06 eV per atom and volumes by 1.7% on average. Its competing phases and elements may have used any of our builds. Put on one zero, their energies agreed within 0.13 meV per atom in nine of ten, but about one magnetic run in fifty ended in another state."}}, "run_times": {"relaxation_and_ground_state": ["The learned potential PET-MAD, first guess at the structure, which DFT may not use (13 atoms): 13 s on 4 vCPUs (AMD EPYC).", "r²SCAN+rVV10 single point, 3 runs (13 atoms): from 12 s (108 k-points, light settings) to 17 s (25 k-points, spin-polarised) on 4 vCPUs (AMD EPYC), summing to 44 s.", "r²SCAN+rVV10 single point, 8 runs (spin-polarised, light settings): from 10 s to 19 s (both of those: 13 atoms, 108 k-points) on 16 vCPUs (AMD EPYC), summing to 1.7 min.", "r²SCAN+rVV10 relaxation, 3 runs (13 atoms): from 13 s (200 k-points, 2 steps) to 34 s (108 k-points, spin-polarised, 6 steps) on 16 vCPUs (AMD EPYC), summing to 76 s.", "r²SCAN+rVV10 single point with band energies (13 atoms, 100 k-points, bands at 65 k-points): 17 s on 16 vCPUs (AMD EPYC).", "r²SCAN+rVV10 single point with density of states (13 atoms, 50 k-points, 400-point k-mesh for the density of states): 12 s on 16 vCPUs (AMD EPYC).", "r²SCAN+rVV10+SOC single point with density of states (13 atoms, 50 k-points, 400-point k-mesh for the density of states): 30 s on 16 vCPUs (AMD EPYC).", "Together these used 68 vCPU-minutes."]}}